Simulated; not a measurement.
{"formula": "La2AgSi2", "space_group": "C2/m", "property": "surface energy and work function", "of": {"face": "(0 0 1)", "terminations": ["Ag, with La at 0.21 Å beneath it as cut", "Si, with La at 0.15 Å beneath it as cut"]}, "method": {"name": "r²SCAN on a slab", "program": "dft", "known_error": "In our r²SCAN tests on four faces of Fe and Ni, work functions were 0.25 to 1.0 eV too low, and Fe's mean surface energy matched measurement; other magnets' are untested."}, "notes": ["The slab was started in the crystal's magnetic order, and no other was tried at the face.", "The surface stress is rough: in our test on one face of a metal, it went from 0.8 to 1.9 N/m with the mesh and the thickness.", "The cut breaks 11.9 La–Si (3.20 to 3.30 Å), 7.9 La–Ag (3.25 Å), 4.0 Ag–Si (2.64 Å) and 4.0 La–La (3.96 Å) bonds per nm², for the two new faces together.", "The slab's two sides differ, so its energy and stress are their means, and any pair of numbers is in the order of the terminations.", "The slab is bare and stoichiometric. A learned potential (PET-OMat) chose its cut and starting positions, from which r²SCAN relaxed it, with its middle held. A reconstruction may have been missed, and no other thickness was tried.", "The remaining notes are on the crystal's structure and ground state.", "r²SCAN can give a metal moments that are too large, or that the real one lacks, and can choose the wrong order."], "caution": "The crystal's structure or ground state is in some doubt; see the notes after the results.", "structure": {"cell": {"a": 11.291, "b": 4.479, "c": 11.133, "beta": 118.99}, "sites": [["La", "4i", 0.1044, 0, 0.4081], ["La", "4i", 0.2915, 0, 0.8432], ["Ag", "4i", 0.4307, 0, 0.1781], ["Si", "4i", 0.0408, 0, 0.9201], ["Si", "4i", 0.3907, 0, 0.3928]], "relaxed_in": "r²SCAN", "starting_structure": "a calculated one from the Alexandria database", "slab": {"atoms": 20, "thickness_A": 19.5, "surface_cell": {"a": 4.48, "b": 6.07, "gamma": 68.4}}}, "values": {"mean_surface_energy_J_per_m2": 0.94, "work_function_eV": [3.25, 2.68], "mean_tensile_surface_stress_averaged_over_directions_N_per_m": 1.2, "outer_atoms_move_out_from_slab_middle_A": [{"Ag": -0.05}, {"Si": -0.09}]}, "ground_state": {"method": "r²SCAN", "program": "dft", "energy_above_hull_meV_per_atom": 26, "magnetic_order": "ferromagnetic", "kind_of_order_is_decided_in_this_method": false}, "notes_on_the_results": {"notes": ["The remaining notes are on the crystal's structure and ground state.", "The magnetic order is undecided, since the lowest states are too close to rank with confidence."]}, "run_times": {"this_property": ["The learned potential PET-OMat, first guess at the structure, which DFT may not use (10 atoms): 13 s on 4 vCPUs (AMD EPYC).", "The learned potential PET-OMat, screening and relaxations of candidate slabs, 3 runs (at most 96 atoms): from 28 s (1 face) to 2.8 min (14 faces) on 16 vCPUs, summing to 4.0 min.", "r²SCAN relaxation in a fixed cell, 3 runs (spin-polarised, cell with vacuum, 6 steps): from 44 s (20 atoms, 36 k-points) to 6.2 min (20 atoms, 81 k-points) on 16 vCPUs, summing to 9.2 min.", "r²SCAN single point, 6 runs (spin-polarised): from 75 s (10 atoms, 936 k-points) to 6.6 min (50 atoms, 25 k-points, cell with vacuum) on 16 vCPUs, summing to 17 min.", "Together these used 8.0 vCPU-hours.", "These runs were for 3 cuts of its faces together."]}}